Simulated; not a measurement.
{"formula": "La3Mo4O16F", "space_group": "P-1", "property": "elastic stiffness", "method": {"name": "r²SCAN, from the stresses under strains of about 1% with the atoms relaxed, at 0 K", "program": "dft", "known_error": "In our tests of r²SCAN on semiconductors and insulators without moments, the bulk modulus was typically 6% from the measured one (167 crystals), and the shear modulus 4%, mostly too high (57)."}, "notes": ["The constants are the independent ones, in Voigt's notation, with x along a and y in the plane of a and b.", "The first three moduli are a polycrystal's, as Hill's means of Reuss's and Voigt's bounds, and they give the sound speeds and the Debye temperature. The hydrostatic bulk modulus is a single crystal's, in the limit of zero pressure. The minimum conductivity is Cahill's estimate of what vibrations alone would carry in the same solid fully disordered, at high temperature, and isn't the crystal's.", "An elastically stable crystal can still have unstable vibrations.", "The remaining notes are on the crystal's structure and ground state.", "In a wide-gap oxide of Ti, V, Nb, Ta, Mo or W, the gap in r²SCAN is typically 0 to 15% below the measured edge of absorption, by our tests."], "structure": {"cell": {"a": 7.255, "b": 7.461, "c": 14.74, "alpha": 102.36, "beta": 101.33, "gamma": 100.24}, "sites": [["La", "2i", 0.1085, 0.1643, 0.2389], ["La", "2i", 0.2162, 0.7206, 0.3774], ["La", "2i", 0.2797, 0.6555, 0.1052], ["Mo", "2i", 0.1603, 0.4255, 0.8309], ["Mo", "2i", 0.2286, 0.2598, 0.4883], ["Mo", "2i", 0.3089, 0.0918, 0.015], ["Mo", "2i", 0.4003, 0.9246, 0.6715], ["O", "2i", 0.0291, 0.7859, 0.2139], ["O", "2i", 0.0697, 0.2275, 0.5616], ["O", "2i", 0.0915, 0.5448, 0.9321], ["O", "2i", 0.1249, 0.543, 0.7412], ["O", "2i", 0.1429, 0.9613, 0.9081], ["O", "2i", 0.164, 0.4168, 0.4186], ["O", "2i", 0.191, 0.9176, 0.7151], ["O", "2i", 0.2086, 0.0572, 0.3921], ["O", "2i", 0.24, 0.3051, 0.0436], ["O", "2i", 0.2631, 0.9957, 0.1141], ["O", "2i", 0.3346, 0.8928, 0.5466], ["O", "2i", 0.3951, 0.388, 0.8611], ["O", "2i", 0.4349, 0.8498, 0.2765], ["O", "2i", 0.4505, 0.8272, 0.0001], ["O", "2i", 0.4635, 0.3375, 0.5595], ["O", "2i", 0.4752, 0.2444, 0.3], ["F", "2i", 0.2317, 0.4854, 0.2309]], "relaxed_in": "r²SCAN", "starting_structure": "a calculated one from the Materials Project"}, "values": {"bulk_modulus_GPa": 64.1, "shear_modulus_GPa": 26.8, "young_modulus_GPa": 70.5, "poisson_ratio": 0.32, "elastically_stable": true, "elastic_constants_GPa": {"C11": 123, "C12": 33.4, "C13": 47.5, "C22": 108, "C23": 34.0, "C33": 122, "C44": 22.2, "C55": 31.5, "C66": 14.3, "C14": 2.0, "C15": 0.1, "C16": 2.9, "C24": -4.9, "C25": -1.7, "C26": 4.6, "C34": 8.0, "C35": 5.9, "C36": -0.1, "C45": 0.3, "C46": 1.8, "C56": -3.5}, "density_g_per_cm3": 4.8, "hydrostatic_bulk_modulus_GPa": 63.5, "bulk_modulus_bounds_GPa": [63.5, 64.8], "shear_modulus_bounds_GPa": [24.0, 29.5], "universal_anisotropy_index": 1.2, "bulk_over_shear_modulus": 2.4, "young_moduli_along_x_y_z_GPa": [100, 91.1, 94.5], "linear_compressibilities_along_x_y_z_per_TPa": [4.65, 6.44, 4.66], "longitudinal_sound_speed_km_per_s": 4.56, "transverse_sound_speed_km_per_s": 2.36, "mean_sound_speed_km_per_s": 2.64, "debye_temperature_K": 316, "minimum_lattice_thermal_conductivity_W_per_m_K": 0.83}, "ground_state": {"method": "r²SCAN", "program": "dft", "energy_above_hull_meV_per_atom": 8, "magnetic_order": "none"}, "run_times": {"this_property": ["r²SCAN relaxation in a fixed cell for the elastic constants, 13 runs (48 atoms, 32 k-points): from 34 s (4 steps) to 1.7 min (8 steps) on 16 vCPUs (AMD EPYC), summing to 16 min."]}}